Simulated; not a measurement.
{"formula": "Y2Pt5B", "space_group": "Cm", "property": "electric field gradients and quadrupole couplings", "method": {"name": "r²SCAN", "program": "dft", "known_error": "These runs use's own PAW data, which differ from the ground state's."}, "notes": ["The gradients are for atoms at rest. Vzz is the tensor's principal value of largest size. A coupling is the size of eQVzz/h, for the isotope's tabulated quadrupole moment Q (Stone, IAEA, INDC(NDS)-0833, 2021). A site's number counts its element's sites in the structure's order.", "Spin–orbit coupling is left out, which can move the gradients at and beside Pt. In our tests it moved some heavy elements' by next to nothing, and Bi's in Bi₂Se₃ by over half."], "caution": "Some of these results are doubtful; see the notes after them.", "values": {"sites": {"Y1": {"Vzz_1e21_V_per_m2": 10.5, "asymmetry": 0.14}, "Y2": {"Vzz_1e21_V_per_m2": 10.5, "asymmetry": 0.1}, "Pt1": {"Vzz_1e21_V_per_m2": -18.3, "asymmetry": 0.16, "Vzz_axis": "at 13° to its shortest bond (to B)"}, "Pt2": {"Vzz_1e21_V_per_m2": 29.3, "asymmetry": 0.46, "Vzz_axis": "at 87° to its shortest bond (to B)"}, "Pt3": {"Vzz_1e21_V_per_m2": 21.4, "asymmetry": 0.38, "Vzz_axis": "at 82° to its shortest bond (to B)"}, "B": {"Vzz_1e21_V_per_m2": 0.88, "asymmetry": 0.12, "isotope": "11B", "quadrupole_coupling_size_MHz": 0.86, "highest_NQR_line_MHz": 0.431}}}, "structure": {"cell": {"a": 10.088, "b": 5.734, "c": 5.752, "beta": 119.43}, "sites": [["Y", "2a", 0, 0, 0], ["Y", "2a", 0.4994, 0, 0.4663], ["Pt", "2a", 0.0281, 0, 0.5284], ["Pt", "4b", 0.2454, 0.2439, 0.9698], ["Pt", "4b", 0.2569, 0.2467, 0.4926], ["B", "2a", 0.7901, 0, 0.2557]], "relaxed_in": "r²SCAN", "starting_structure": "a calculated one from the Alexandria database"}, "ground_state": {"method": "r²SCAN", "program": "dft", "energy_above_hull_meV_per_atom": 65, "magnetic_order": "none"}, "notes_on_the_results": {"notes": ["By Löwdin's projections in the DFT code, Pt1's d orbitals hold 8.97 electrons, and dxy + dx²−y² − (dxz + dyz)/2 − dz² is +0.12, with z along the axis of Vzz; Pt2's d orbitals hold 8.98 electrons, and dxy + dx²−y² − (dxz + dyz)/2 − dz² is −0.16, with z along the axis of Vzz; Pt3's d orbitals hold 8.98 electrons, and dxy + dx²−y² − (dxz + dyz)/2 − dz² is −0.11, with z along the axis of Vzz. These counts move charge from anions to cations, so they compare only between sites with like neighbours, and to about 0.03 electron. A positive imbalance makes Vzz more positive, but uneven p orbitals, which aren't counted, often outweigh it.", "The gradient at Pt1, Pt2 and Pt3 is what is left of large parts that cancel.", "At Y1, Y2 and B, a coarser mesh of k-points may change the gradient by up to a quarter, or by 0.04 × 10²¹ V/m² where it is small.", "We haven't compared a gradient at Pt1, Pt2 and Pt3 with measurement, so the known error doesn't cover it."]}, "run_times": {"this_property": ["r²SCAN single point with electric field gradients (8 atoms, 2,548 k-points): 56 s on 16 vCPUs (Intel Xeon).", "r²SCAN single point with electric field gradients on a coarser k-mesh as a check (8 atoms, 11×11×11 k-mesh): 3.0 min on 4 vCPUs (Intel Xeon).", "r²SCAN single point (8 atoms, 675 k-points): 17 s on 16 vCPUs (AMD EPYC).", "Together these used 31 vCPU-minutes."]}}